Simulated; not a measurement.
{"title": "SiH₄(g) → SiH₃* + H*, at the two atoms of one dimer (bare Si and bare Si) on Si(001)-2×1, strained by −1.5% in its plane", "sort": "dissociative adsorption", "process": "epitaxy on Si from the vapour, or its doping, pretreatment or contamination", "equation": "SiH₄(g) → SiH₃* + H*", "surface": "Si(001)-2×1, strained by −1.5% in its plane: rows of dimers, eight to a cell. It is clean. The site is the two atoms of one dimer (Si and Si), which are bare. In the equation, * marks a group on the surface.", "molecules": ["silane"], "series": [{"series": "dissociative adsorption, as the strain changes (reaction: SiH₄(g) → SiH₃* + H*; crystal: Si; face: (001)-2×1; cover of the other sites: none; at the two atoms of one dimer (bare Si and bare Si))", "what_changes": "the strain", "here": "strained by −1.5% in its plane"}, {"series": "dissociative adsorption, as the reaction changes (crystal: Si; face: (001)-2×1; cover of the other sites: none; strain: strained by −1.5% in its plane; at the two atoms of one dimer (bare Si and bare Si))", "what_changes": "the reaction", "here": "SiH₄(g) → SiH₃* + H*"}, {"series": "dissociative adsorption, as the crystal changes (reaction: SiH₄(g) → SiH₃* + H*; face: (001)-2×1; cover of the other sites: none; site: the two atoms of one dimer; strain: strained by −1.5% in its plane)", "what_changes": "the crystal", "here": "Si, at the two atoms of one dimer (bare Si and bare Si)"}], "method": {"slab": "The slab has 7 atomic layers, and was built, before its strain, at the bulk's r²SCAN+rVV10 lattice constants. Its lowest two layers are held, as is the underside's ending of H. The top's reconstruction and cover were chosen, and weren't tested against others. For this record DFT relaxed all but the 64 held atoms of the slab's 144 (Si₁₁₂H₃₂), in a periodic cell of 15.14 by 15.14 Å at 90° (2.29 nm²) that is 25 Å high.", "dft": "Plane-wave PAW DFT in our DFT code, with a cutoff of 510 eV (around which the plane waves fade out), the single k-point (0.25, 0.25), Gaussian smearing of 0.02 eV and a dipole correction. Each gas is one molecule in a box, at the same cutoff. Structures were converged on r²SCAN+rVV10's own forces, to 0.03 eV/Å unless a doubt says otherwise, by our optimiser, in which a learned potential only chooses the next point. Each energy is then a single point with a search for lower electronic states, magnetic ones included. The values in HSE06-D3(BJ), rev-vdW-DF2 and RPBE are such single points on r²SCAN+rVV10's structures, and not those methods' own minima or saddles. RPBE has no dispersion term, so can put a state that dispersion binds, as it does a large adsorbed molecule, far too high.", "search": "Paths were searched with the potential PET-MAD (PET-MAD-S 1.6, learned from r²SCAN without spin), with D3(BJ) added. From 2 choices of reacting atoms it relaxed 193 poses with the bonds half made, tried to climb from 7 of them to saddles, and drove the bonds from 20 other starts, and found 15 paths, repeats included. Some of those tries were on this slab with its other bare atoms of group IV capped by H, since the potential can let them catch the fragments. A saddle from there was only a first guess on the bare slab. One of the lowest paths was then tried in DFT. Each saddle has a negative curvature in DFT, and was followed down on both sides. A lower path, or another reaction altogether, may exist. Any barrier between the gas and the path's start wasn't searched for in DFT.", "zero_point_terms": "They are harmonic, from the vibrations of 11 atoms at and around the reacting bonds, with all the others held. Each is for r²SCAN+rVV10's own states, and needn't suit a method whose value is between others.", "warnings": "The optimiser's points go through the program's interface for dynamics, which can warn of a trajectory's energy whenever the search jumps to an unrelated structure. A real change of electronic state at a given structure shows against its single point, and is then listed as a doubt."}, "known_errors": ["This sort of step missed our check against measurements. Against 3 measured activation energies of hydrides' and HCl's sticking on Si(001) and Ge(001), with zero-point terms added and the lowest of our mechanisms for each, r²SCAN+rVV10 was off by 0.33 eV on average (98% of their mean size), and too low in each. On the same structures the error was 0.26 eV (77%) in HSE06-D3(BJ), 0.21 eV (62%) in rev-vdW-DF2, 0.19 eV (57%) in RPBE. An apparent activation energy of sticking is only a rough measure of the saddle's energy from the gas.", "In 94 random steps of this kind, a second search with two to four times the tries found a path more than 0.1 eV lower, or one with no barrier, in 6, where barriers averaged 1.0 eV. Six slower ones hadn't ended, and neither search can find a mechanism that wasn't among its routes.", "On our structures, mostly of non-metals, VASP's single points repeated 133 of r²SCAN+rVV10's barriers to 0.008 eV on average (1% of their mean size), and 159 reaction energies to 0.012 eV (1%). A finer k-mesh moved such values by under 0.01 eV on average (under 1%), and by 0.17 eV at most.", "Energies are electronic ones, extrapolated to no smearing, with no zero-point, thermal or entropy terms and no spin–orbit coupling. They hold for this slab and coverage, and the slab's size wasn't varied for this case."], "reacting_bonds": {"site_and_mechanism": "SiH₃ goes to a surface Si atom and H to the other", "bonds_to_form": ["Si145–Si12", "H146–Si11"], "bonds_to_break": ["Si145–H146"]}, "outcome": "One saddle was found on the path.", "values": [{"quantity": "barrier", "definition": "The energy of the saddle less that of the path's start.", "eV": {"r²SCAN+rVV10": 0.26, "HSE06-D3(BJ)": 0.3, "rev-vdW-DF2": 0.34, "RPBE": 0.32}, "agreement": "The slab's 3 methods with dispersion span 0.08 eV, or 31% of r²SCAN+rVV10's value.", "zero_point_term_to_add_eV": {"r²SCAN+rVV10": -0.02}}, {"quantity": "saddle's energy from the gas", "definition": "The energy of the saddle less that of the reactants apart. It's negative where the saddle lies below the gas's level.", "eV": {"r²SCAN+rVV10": -0.15, "HSE06-D3(BJ)": -0.21, "rev-vdW-DF2": -0.03, "RPBE": 0.33}, "agreement": "The slab's 3 methods with dispersion agree on the sign, and span 0.18 eV, or 120% of r²SCAN+rVV10's value. RPBE, without dispersion, has the opposite sign to r²SCAN+rVV10.", "zero_point_term_to_add_eV": {"r²SCAN+rVV10": 0.02}}, {"quantity": "reverse barrier", "definition": "The energy of the saddle less that of the path's end.", "eV": {"r²SCAN+rVV10": 2.09, "HSE06-D3(BJ)": 2.09, "rev-vdW-DF2": 1.99, "RPBE": 1.98}, "agreement": "The slab's 3 methods with dispersion span 0.10 eV, or 5% of r²SCAN+rVV10's value.", "zero_point_term_to_add_eV": {"r²SCAN+rVV10": -0.04}}, {"quantity": "adsorption energy", "definition": "The energy of the path's start less that of the reactants apart. It's negative where the gas binds, before it reacts. Only places near the reacting sites were searched.", "eV": {"r²SCAN+rVV10": -0.41, "HSE06-D3(BJ)": -0.52, "rev-vdW-DF2": -0.36, "RPBE": 0.01}, "agreement": "The slab's 3 methods with dispersion agree on the sign, and span 0.16 eV, or 39% of r²SCAN+rVV10's value.", "zero_point_term_to_add_eV": {"r²SCAN+rVV10": 0.04}}, {"quantity": "reaction energy", "definition": "The energy of the path's end less that of the reactants apart. It's negative where the step releases energy. The product is the minimum in which this path ends, and may not be the lowest.", "eV": {"r²SCAN+rVV10": -2.24, "HSE06-D3(BJ)": -2.31, "rev-vdW-DF2": -2.02, "RPBE": -1.65}, "agreement": "The slab's 3 methods with dispersion agree on the sign, and span 0.29 eV, or 13% of r²SCAN+rVV10's value. RPBE, without dispersion, has the same sign as r²SCAN+rVV10.", "zero_point_term_to_add_eV": {"r²SCAN+rVV10": 0.06}}], "rate_constants": {"about": "log₁₀ of rates in s⁻¹ over one saddle at one site, by harmonic transition-state theory. Each takes its method's energies, and r²SCAN+rVV10's quantum vibrations of the atoms that the zero-point terms cover, with those under 50 cm⁻¹ raised to that. The spread is that of the methods with dispersion. It isn't the whole error, since tunnelling, other paths, anharmonic motion and the other atoms' entropy are left out. None is given where a barrier is too low for the theory, or from a molecule that the method binds by under 3kT. They haven't been checked against measurements, and aren't rates of growth or etching.", "tables": [{"of": "From the gas over the saddle. It's for a free site and an ideal gas at 1 Torr, and holds while adsorbed molecules mostly desorb again. None is given where they would mostly fill the site.", "rates": [{"celsius": 400, "log10_per_second": {"r²SCAN+rVV10": 3.5, "HSE06-D3(BJ)": 4.0, "rev-vdW-DF2": 2.6, "RPBE": -0.1}, "spread_in_decades": 1.4}, {"celsius": 600, "log10_per_second": {"r²SCAN+rVV10": 3.5, "HSE06-D3(BJ)": 3.8, "rev-vdW-DF2": 2.7, "RPBE": 0.6}, "spread_in_decades": 1.1}, {"celsius": 800, "log10_per_second": {"r²SCAN+rVV10": 3.4, "HSE06-D3(BJ)": 3.7, "rev-vdW-DF2": 2.8, "RPBE": 1.1}, "spread_in_decades": 0.9}, {"celsius": 1000, "log10_per_second": {"r²SCAN+rVV10": 3.4, "HSE06-D3(BJ)": 3.7, "rev-vdW-DF2": 2.9, "RPBE": 1.5}, "spread_in_decades": 0.8}]}, {"of": "From the path's start over the saddle. The molecule can desorb instead, so this doesn't rank gases by how readily they react.", "rates": [{"celsius": 400, "log10_per_second": {"r²SCAN+rVV10": 10.1, "HSE06-D3(BJ)": 9.8, "rev-vdW-DF2": 9.5, "RPBE": null}, "spread_in_decades": 0.6}, {"celsius": 600, "log10_per_second": {"r²SCAN+rVV10": 10.5, "HSE06-D3(BJ)": 10.3, "rev-vdW-DF2": 10.1, "RPBE": null}, "spread_in_decades": 0.4}, {"celsius": 800, "log10_per_second": {"r²SCAN+rVV10": 10.8, "HSE06-D3(BJ)": 10.6, "rev-vdW-DF2": 10.4, "RPBE": null}, "spread_in_decades": 0.4}, {"celsius": 1000, "log10_per_second": {"r²SCAN+rVV10": 10.9, "HSE06-D3(BJ)": 10.8, "rev-vdW-DF2": null, "RPBE": null}}]}, {"of": "Backwards from the path's end over the saddle.", "rates": [{"celsius": 400, "log10_per_second": {"r²SCAN+rVV10": -2.8, "HSE06-D3(BJ)": -2.8, "rev-vdW-DF2": -2.0, "RPBE": -2.0}, "spread_in_decades": 0.8}, {"celsius": 600, "log10_per_second": {"r²SCAN+rVV10": 0.8, "HSE06-D3(BJ)": 0.7, "rev-vdW-DF2": 1.3, "RPBE": 1.4}, "spread_in_decades": 0.6}, {"celsius": 800, "log10_per_second": {"r²SCAN+rVV10": 3.0, "HSE06-D3(BJ)": 3.0, "rev-vdW-DF2": 3.5, "RPBE": 3.5}, "spread_in_decades": 0.5}, {"celsius": 1000, "log10_per_second": {"r²SCAN+rVV10": 4.5, "HSE06-D3(BJ)": 4.5, "rev-vdW-DF2": 4.9, "RPBE": 5.0}, "spread_in_decades": 0.4}]}]}, "notes": ["HSE06-D3(BJ)'s values are less sure, since the program warned of the surface before the step, the path's start, the saddle and the path's end (dispersion reference change)."], "states": {"about": "All of these are r²SCAN+rVV10's, unless a key names another method. An atom's number is its place in the cell, and a bonded neighbour is any atom within about 1.3 times the sum of the covalent radii, which at a saddle can be a mere contact. Energies count from the surface before the step, with any arriving gas far away. An imaginary wavenumber is from DFT's curvature along a direction that the optimiser's model gave, so its size is a lower limit. Stiff vibrations are the harmonic ones above 1300 cm⁻¹, of the atoms around the reacting bonds alone. Bader's charges are left out where their basins were doubtful, and on a slab with covalent bonds between like atoms, where their signs can mislead. Löwdin's are on another scale, and are too positive by the electrons that their orbitals miss, as their mean shows. A slab's gap and edges are those of the whole thin slab at its k-points, surface states and underside included, so they aren't the material's own. Those points omit Γ, so they can overstate even the slab's gap, and serve only to compare states. Where a molecule has no bound empty level, its LUMO is a state of its box. The dipole is the whole cell's, and is positive where its positive end is on top.", "in_order": [{"state": "the surface before the step", "is": "a minimum", "bonded_neighbours_Å": {"Si11": "Si27 2.32, Si23 2.32, Si12 2.34", "Si12": "Si11 2.34, Si24 2.38, Si28 2.38"}, "loewdin_charges_e": {"Si11": 0.25, "Si12": -0.12, "mean of all atoms": 0.04}, "gap_eV": {"r²SCAN+rVV10": 0.74, "HSE06-D3(BJ)": 1.13}, "band_edges_from_the_vacuum_eV": {"r²SCAN+rVV10": {"highest_filled": -5.41, "lowest_empty": -4.67}, "HSE06-D3(BJ)": {"highest_filled": -5.58, "lowest_empty": -4.45}}, "dipole_e_Å": -0.3}, {"state": "the arriving gas", "is": "a molecule of SiH₄", "lengths_Å": {"Si145–H146": 1.48}, "stiff_vibrations_per_cm": [2237, 2242, 2243, 2244], "bonded_neighbours_Å": {"Si145": "H148 1.48, H147 1.48, H146 1.48, H149 1.48", "H146": "Si145 1.48"}, "loewdin_charges_e": {"Si145": 0.56, "H146": -0.08, "mean of all atoms": 0.05}, "homo_lumo_gap_eV": {"r²SCAN+rVV10": 8.81, "HSE06-D3(BJ)": 9.0}}, {"state": "the path's start", "is": "a minimum", "energy_eV": -0.41, "lengths_Å": {"Si145–Si12": 3.67, "H146–Si11": 1.8, "Si145–H146": 1.55}, "stiff_vibrations_per_cm": [1855, 2236, 2280, 2296], "bonded_neighbours_Å": {"Si11": "H146 1.80, Si23 2.33, Si27 2.33, Si12 2.39", "Si12": "Si24 2.38, Si28 2.38, Si11 2.39", "Si145": "H149 1.47, H148 1.47, H147 1.48, H146 1.55", "H146": "Si145 1.55, Si11 1.80"}, "loewdin_charges_e": {"Si11": 0.25, "Si12": -0.18, "Si145": 0.66, "H146": -0.09, "mean of all atoms": 0.04}, "gap_eV": {"r²SCAN+rVV10": 0.78, "HSE06-D3(BJ)": 1.16}, "dipole_e_Å": 0.08}, {"state": "the saddle", "is": "a saddle", "energy_eV": -0.15, "lengths_Å": {"Si145–Si12": 2.77, "H146–Si11": 1.6, "Si145–H146": 1.74}, "angles_deg": {"H146–Si145–Si12": 82, "Si145–H146–Si11": 115}, "imaginary_wavenumber_per_cm": 182, "stiff_vibrations_per_cm": [1734, 2135, 2208, 2248], "bonded_neighbours_Å": {"Si11": "H146 1.60, Si23 2.34, Si27 2.34, Si12 2.39, Si145 2.81", "Si12": "Si24 2.36, Si28 2.36, Si11 2.39, Si145 2.77", "Si145": "H149 1.48, H148 1.48, H147 1.50, H146 1.74, Si12 2.77, Si11 2.81", "H146": "Si11 1.60, Si145 1.74"}, "loewdin_charges_e": {"Si11": 0.22, "Si12": -0.16, "Si145": 0.63, "H146": -0.05, "mean of all atoms": 0.04}, "gap_eV": {"r²SCAN+rVV10": 0.78, "HSE06-D3(BJ)": 1.16}, "dipole_e_Å": -0.09}, {"state": "the path's end", "is": "a minimum", "energy_eV": -2.24, "lengths_Å": {"Si145–Si12": 2.34, "H146–Si11": 1.49, "Si145–H146": 4.1}, "stiff_vibrations_per_cm": [2160, 2183, 2204, 2214], "bonded_neighbours_Å": {"Si11": "H146 1.49, Si27 2.35, Si23 2.35, Si12 2.40", "Si12": "Si145 2.34, Si28 2.35, Si24 2.35, Si11 2.40", "Si145": "H147 1.49, H149 1.49, H148 1.49, Si12 2.34", "H146": "Si11 1.49"}, "loewdin_charges_e": {"Si11": 0.16, "Si12": 0.03, "Si145": 0.42, "H146": -0.04, "mean of all atoms": 0.04}, "gap_eV": {"r²SCAN+rVV10": 0.8, "HSE06-D3(BJ)": 1.19}, "dipole_e_Å": -0.21}]}, "structures": {"about": "Positions in Å of the reacting groups and the atoms that hold them, with the vacuum along +z. The slab is periodic in its plane, so two bonded atoms may be printed a cell apart. The minima and saddles are r²SCAN+rVV10's.", "the path's start": "Si11 8.49 7.57 14.77; Si12 10.79 7.57 15.42; Si23 7.69 5.57 13.87; Si24 11.26 5.80 13.89; Si27 7.69 9.57 13.87; Si28 11.26 9.34 13.89; Si145 7.98 7.58 17.78; H146 7.53 7.57 16.29; H147 6.68 7.58 18.49; H148 8.75 6.34 18.00; H149 8.75 8.82 17.99", "the saddle": "Si11 8.38 7.57 14.83; Si12 10.73 7.58 15.27; Si23 7.68 5.56 13.86; Si24 11.26 5.76 13.87; Si27 7.68 9.58 13.86; Si28 11.26 9.40 13.87; Si145 9.13 7.45 17.53; H146 7.87 7.57 16.34; H147 7.89 7.36 18.36; H148 9.82 6.17 17.76; H149 9.77 8.72 17.93", "the path's end": "Si11 8.21 7.57 15.09; Si12 10.61 7.58 15.12; Si23 7.69 5.62 13.89; Si24 11.26 5.72 13.83; Si27 7.69 9.52 13.89; Si28 11.25 9.43 13.82; Si145 11.73 7.61 17.17; H146 7.69 7.57 16.49; H147 11.38 6.42 17.98; H148 13.20 7.58 16.88; H149 11.41 8.85 17.91"}, "run_times": ["relaxations with the learned potential PET-MAD and D3(BJ) (144 atoms): 43 s on 8 vCPUs (AMD EPYC).", "r²SCAN+rVV10 relaxation in our DFT code, with the learned potential PET-MAD choosing the steps, 5 runs (144 to 149 atoms): 59 to 182 s each on 16 vCPUs (AMD EPYC, Intel Xeon).", "r²SCAN+rVV10 single point in our DFT code, with a search for lower electronic states, 8 runs (144 to 149 atoms): 162 to 253 s each on 16 vCPUs (AMD EPYC, Intel Xeon).", "search for the step's paths with the learned potential PET-MAD and D3(BJ), 2 runs (149 to 163 atoms): 1,286 to 4,387 s each on 16 vCPUs (AMD EPYC).", "r²SCAN+rVV10 relaxation of a molecule in our DFT code, with the learned potential PET-MAD choosing the steps (5 atoms): 19 s on 8 vCPUs (AMD EPYC).", "r²SCAN+rVV10 single point of a molecule in our DFT code, with a search for lower electronic states (5 atoms): 20 s on 8 vCPUs (AMD EPYC).", "r²SCAN+rVV10 search for saddles and their ends in our DFT code, with the learned potential PET-MAD choosing the steps (149 atoms): 626 s on 16 vCPUs (AMD EPYC).", "rev-vdW-DF2 single point of a molecule in our DFT code, with a search for lower electronic states (5 atoms): 10 s on 8 vCPUs (AMD EPYC).", "RPBE single point of a molecule in our DFT code, with a search for lower electronic states (5 atoms): 6 s on 8 vCPUs (AMD EPYC).", "HSE06-D3(BJ) single point of a molecule in our DFT code, with a search for lower electronic states (5 atoms): 15 s on 8 vCPUs (AMD EPYC).", "rev-vdW-DF2 single point in our DFT code, with a search for lower electronic states (144 atoms): 74 s on 16 vCPUs (AMD EPYC).", "RPBE single point in our DFT code, with a search for lower electronic states (144 atoms): 69 s on 16 vCPUs (AMD EPYC).", "HSE06-D3(BJ) single point in our DFT code, with a search for lower electronic states (144 atoms): 21 s on one H200.", "rev-vdW-DF2 single points on 3 structures in our DFT code, with a search for lower electronic states (149 atoms): 272 s on 16 vCPUs (AMD EPYC).", "RPBE single points on 3 structures in our DFT code, with a search for lower electronic states (149 atoms): 225 s on 16 vCPUs (AMD EPYC).", "HSE06-D3(BJ) single points on 3 structures in our DFT code, with a search for lower electronic states (149 atoms): 56 s on one H200.", "r²SCAN+rVV10 force constants by finite differences in our DFT code, 4 runs (144 to 149 atoms): 396 to 1,230 s each on 16 vCPUs (AMD EPYC).", "r²SCAN+rVV10 force constants by finite differences in our DFT code (5 atoms): 48 s on 8 vCPUs (AMD EPYC)."]}